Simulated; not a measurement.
{"formula": "C9H14N2O2", "space_group": "P-1", "property": "refractive index and optical absorption", "method": {"name": "r²SCAN+rVV10 by independent particles, moved to HSE06's gap, without excitons, local fields, phonons or spin–orbit coupling", "program": "dft", "known_error": "In our tests on three crystals of molecules or rare-gas atoms the refractive index was 6 to 9% too high, partly because their relaxed cells are denser than the measured ones."}, "notes": ["Local fields, which are strong in a molecule or a molecular ion, would lower the index most along its bonds, and can halve the birefringence, though they hardly changed a carbonate's.", "The onsets rest on HSE06's gap, which is too narrow in such crystals, and leave out excitons, which lower a real edge and so take back much of that error, or reverse it. In our two tests, that gap lay 0.3 and 0.4 eV above the measured edge of absorption.", "Coordinates of k are in the reciprocal axes of the conventional cell.", "The remaining notes are on the crystal's structure and ground state.", "In a crystal of molecules, the gap in r²SCAN+rVV10 was typically 35 to 45% narrower than by G₀W₀ in our tests."], "structure": {"cell": {"a": 5.69, "b": 7.818, "c": 9.963, "alpha": 78.96, "beta": 89.28, "gamma": 82.06}, "sites": [["C", "2i", 0.0042, 0.3084, 0.2861], ["C", "2i", 0.0303, 0.1774, 0.7959], ["C", "2i", 0.0751, 0.6294, 0.2326], ["C", "2i", 0.1144, 0.4992, 0.7434], ["C", "2i", 0.2222, 0.1287, 0.9072], ["C", "2i", 0.2348, 0.5769, 0.118], ["C", "2i", 0.2402, 0.5831, 0.3587], ["C", "2i", 0.2736, 0.3094, 0.2833], ["C", "2i", 0.4162, 0.1285, 0.3114], ["H", "2i", 0.0432, 0.7597, 0.6133], ["H", "2i", 0.0446, 0.762, 0.7917], ["H", "2i", 0.1001, 0.1446, 0.6997], ["H", "2i", 0.1144, 0.9002, 0.1758], ["H", "2i", 0.1605, 0.1763, 0.9994], ["H", "2i", 0.2247, 0.4681, 0.6585], ["H", "2i", 0.2274, 0.4735, 0.8346], ["H", "2i", 0.2671, -0.0139, 0.9346], ["H", "2i", 0.3843, 0.1842, 0.8749], ["H", "2i", 0.3599, 0.0522, 0.4066], ["H", "2i", 0.3868, 0.0591, 0.2294], ["H", "2i", 0.3945, 0.8635, 0.6819], ["H", "2i", 0.4647, 0.3604, 0.0904], ["H", "2i", 0.4651, 0.3657, 0.4552], ["O", "2i", 0.2769, 0.6804, 0.0131], ["O", "2i", 0.2885, 0.6925, 0.4249], ["N", "2i", 0.3274, 0.4064, 0.1479], ["N", "2i", 0.3281, 0.4115, 0.3853]], "relaxed_in": "r²SCAN+rVV10", "starting_structure": "a measured one from the Crystallography Open Database"}, "values": {"refractive_index_at_long_wavelengths": 1.63, "electronic_permittivity": 2.64, "refractive_index_at_589_nm": 1.64, "refractive_index_at_589_nm_by_polarisation": {"along a": 1.59, "at 3° from c": 1.65, "nearly perpendicular to the ac plane": 1.69}, "birefringence_at_long_wavelengths": 0.097, "birefringence_at_589_nm": 0.106, "abbe_number": 57, "onset_of_direct_absorption_at_1_per_μm_eV": 6.0, "onset_above_band_gap_eV": 0.07, "onset_of_direct_absorption_at_10_per_μm_eV": 6.05, "direct_absorption_at_589_nm_per_μm": 0, "efficiency_of_an_ideal_solar_cell_0.5_μm_thick_by_direct_absorption_percent": 0.0}, "ground_state": {"method": "r²SCAN+rVV10", "program": "dft", "energy_above_hull_meV_per_atom": 102, "magnetic_order": "none"}, "notes_on_the_results": {"notes": ["Every transition is moved up by 1.24 eV, which makes the least direct gap 6.00 eV, as in HSE06. The band gap in HSE06 is 5.93 eV, and without phonons nothing is absorbed between the two.", "The transition across r²SCAN+rVV10's least direct gap, at a point near k = (0.13, −0.07, 0.11), is weak: its Kane energy 2|p|²/m is 0.04 eV, as a mean over polarisations. The first transition at that point whose mean Kane energy is 1 eV or more lies 0.90 eV higher. But absorption is strong just above that gap, so the transition across the least direct gap doesn't describe the edge.", "Some polarisation reaches 1 per μm at 6.00 eV, and at 6.41 eV all of them do, a spread of 0.41 eV. The first polarisation lies at 26° from c and the last at 12° from a, 88° apart.", "Up to 13 eV, the mean ε₂, smoothed by 0.1 eV, has 5 peaks, of which the lowest in energy and the most prominent are 1.1 at 6.5 eV, 1.3 at 7.0 eV, 2.1 at 8.0 eV and 1.7 at 9.9 eV."]}, "run_times": {"this_property": ["HSE06 single point with band energies (54 atoms, 12 k-points, bands at 6 k-points): 19 s on 16 vCPUs (AMD EPYC).", "r²SCAN+rVV10 single point with independent-particle optics (54 atoms, 45 k-points, 188 bands, k·p interpolation between the k-points): 30 s on 16 vCPUs (AMD EPYC).", "r²SCAN+rVV10 single point with independent-particle optics (54 atoms, 45 k-points, 1 k-point for the optics, 82 empty bands): 20 s on 16 vCPUs (AMD EPYC).", "Together these used 18 vCPU-minutes."]}}